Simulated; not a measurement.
{"material": "amorphous In₂Ti₂O₇ on 4H-SiC", "family": "amorphous insulators on GaN and silicon carbide", "design": {"channel": "4H-SiC", "host": "Ti", "guest": "In", "share": 0.5, "nitrogen": 0}, "what": "one cell of amorphous In₂Ti₂O₇", "formula": "In20Ti20O70", "method": "Quenched from the melt with the learned potential PET-MAD, which also gave the vibrations, and relaxed with its cell in r²SCAN (our DFT code). The gap with vibrations is from one snapshot, so its difference from the gap at rest is noisy. A gap is at Γ. It passes over one filled level for every 20 anions, and up to as many empty ones that are spread over fewer than ten atoms. The optical permittivity is from r²SCAN in VASP.", "check_against_measurements": {"summary": "Barriers for holes were compared with 18 photoemission values from three groups, mostly of simple oxides on GaN. A change of insulator within one group's values was 0.63 eV off, against 1.03 eV for predicting no change, but among the metal oxides alone it was hardly better than predicting no change. Barriers for electrons failed the same check (1.6 eV off, no better than no change), and oxynitrides, the interface's own dipole and the other properties are unchecked.", "properties": {"barrier for holes": {"bar": "missed, with an error in a change of 0.63 eV, where 0.5 was allowed and predicting no change gives 1.03", "least_change_taken_as_resolved": "0.65 eV"}}, "failed": {"barrier for electrons": "an error in a change of 1.63 eV, against a bar of 0.50 and 1.60 for predicting no change"}}, "known_limit": "Against 12 measured cases on GaN and SiC, ten of this method's conduction edges were within about 0.8 eV, as often high as low. MgO's was about 3 eV too low, and that of an oxide of Al and Ti 1.5 eV too high. So a change in the barrier for electrons between insulators was no better than predicting none.", "caveats": ["By our own rule, a cell is partly crystallised if its cations' strongest Bragg peak is over half a perfect crystal's. Glassy ones have 0.15 to 0.4 of it, and some lie between.", "The hybrid's gaps of these glasses can miss those of real films by about 2 eV either way. Silica's is 9.9 eV against a measured 8.9 (Afanas'ev and Stesmans, 2000), and MgO's barriers on GaN are 2.3 eV for holes and 0.1 for electrons, against a measured 1.2 and 2.8 (Supardan and colleagues, 2019)."], "quench_ps": 15.3, "partly_crystallised": false, "density_g_cm3": 5.118, "optical_permittivity_zz": 4.608, "gap_ev": {"r2scan": 3.068, "hse06": 4.125, "dielectric_dependent_pbe0": 4.563, "dielectric_dependent_pbe0_with_vibrations": 4.554}, "cations": {"In": {"anions_around": 5.45, "median_bond_angstrom": 2.141}, "Ti": {"anions_around": 5.4, "median_bond_angstrom": 1.915}}, "largest_force_left_ev_angstrom": 0.044, "structure_from_learned_potential": {"lattice_angstrom": [[11.238, 0.0, 0.0], [0.0, 11.238, 0.0], [0.0, 0.0, 11.238]], "sites_fractional": [["O", 0.2155, 0.9241, 0.69], ["O", 0.1148, 0.242, 0.2471], ["O", 0.2308, 0.8838, 0.0184], ["O", 0.4027, 0.2119, 0.3197], ["O", 0.3688, 0.8979, 0.3746], ["In", 0.6371, 0.123, 0.6156], ["O", 0.1208, 0.2757, 0.7773], ["O", 0.37, 0.6209, 0.3507], ["O", 0.5304, 0.5835, 0.1842], ["Ti", 0.7351, 0.1055, 0.1985], ["O", 0.8649, 0.1977, 0.1328], ["In", 0.6922, 0.628, 0.4216], ["O", 0.9478, 0.1223, 0.3773], ["O", 0.8887, 0.9312, 0.8979], ["In", 0.4441, 0.2101, 0.1113], ["O", 0.8235, 0.167, 0.5991], ["In", 0.1865, 0.6308, 0.3561], ["Ti", 0.5572, 0.2313, 0.3717], ["In", 0.1453, 0.7168, 0.0491], ["Ti", 0.1308, 0.4007, 0.1668], ["In", 0.2377, 0.1942, 0.385], ["O", 0.8716, 0.8513, 0.6735], ["O", 0.5437, 0.58, 0.533], ["In", 0.177, 0.4337, 0.9], ["O", 0.1573, 0.0169, 0.3057], ["O", 0.2364, 0.4561, 0.2757], ["O", 0.5889, 0.769, 0.3791], ["O", 0.1617, 0.5327, 0.055], ["O", 0.9857, 0.3878, 0.6391], ["O", 0.0426, 0.8682, 0.4852], ["O", 0.0368, 0.0966, 0.6411], ["In", 0.2987, 0.9088, 0.1958], ["O", 0.3652, 0.4287, 0.885], ["O", 0.0359, 0.5523, 0.4142], ["O", 0.7119, 0.2559, 0.2939], ["O", 0.5694, 0.2812, 0.5345], ["Ti", 0.9403, 0.4978, 0.5262], ["Ti", 0.4183, 0.491, 0.2673], ["Ti", 0.4857, 0.4289, 0.5511], ["O", 0.834, 0.658, 0.8631], ["Ti", 0.5197, 0.8051, 0.741], ["O", 0.7322, 0.9599, 0.2689], ["O", 0.2639, 0.0866, 0.5375], ["O", 0.7872, 0.5447, 0.567], ["O", 0.57, 0.1169, 0.2072], ["Ti", 0.1988, 0.3599, 0.6375], ["O", 0.3718, 0.1926, 0.9333], ["In", 0.6973, 0.5258, 0.7377], ["Ti", 0.9525, 0.2172, 0.5054], ["O", 0.5849, 0.0805, 0.4436], ["O", 0.9698, 0.7113, 0.1071], ["O", 0.4081, 0.6673, 0.9807], ["O", 0.5226, 0.4256, 0.7175], ["Ti", 0.2634, 0.896, 0.8567], ["In", 0.219, 0.9157, 0.4858], ["O", 0.5524, 0.1678, 0.7778], ["Ti", 0.9504, 0.3317, 0.7953], ["Ti", 0.4404, 0.5728, 0.8603], ["In", 0.8629, 0.5827, 0.0359], ["O", 0.8438, 0.7458, 0.4], ["O", 0.9018, 0.1766, 0.8731], ["O", 0.3002, 0.0907, 0.1252], ["Ti", 0.1905, 0.0975, 0.6889], ["Ti", 0.7773, 0.7952, 0.8127], ["O", 0.6652, 0.7177, 0.7114], ["Ti", 0.2134, 0.1444, 0.0007], ["O", 0.2011, 0.0557, 0.8569], ["O", 0.7621, 0.5063, 0.3047], ["O", 0.513, 0.4087, 0.3713], ["Ti", 0.8334, 0.3788, 0.262], ["In", 0.437, 0.7356, 0.4793], ["O", 0.4905, 0.8684, 0.6047], ["O", 0.1905, 0.5019, 0.724], ["In", 0.1729, 0.6813, 0.6832], ["O", 0.1801, 0.7448, 0.8525], ["O", 0.9753, 0.4346, 0.1891], ["O", 0.8987, 0.3531, 0.4249], ["In", 0.5826, 0.456, 0.063], ["In", 0.7622, 0.2721, 0.9666], ["Ti", 0.0355, 0.0953, 0.2359], ["In", 0.5575, 0.7426, 0.0742], ["In", 0.5512, 0.9397, 0.3222], ["In", 0.5912, 0.0201, 0.8927], ["O", 0.3241, 0.4191, 0.5442], ["O", 0.1244, 0.2755, 0.5104], ["O", 0.5799, 0.2862, 0.9842], ["O", 0.4279, 0.9182, 0.8442], ["In", 0.8832, 0.0344, 0.7277], ["O", 0.9834, 0.4392, 0.9044], ["O", 0.7341, 0.7076, 0.115], ["Ti", 0.9319, 0.7778, 0.5381], ["O", 0.1894, 0.7595, 0.2264], ["O", 0.768, 0.4266, 0.0789], ["O", 0.3191, 0.247, 0.7012], ["O", 0.6966, 0.9899, 0.7375], ["In", 0.8471, 0.8088, 0.2205], ["O", 0.42, 0.3875, 0.1347], ["O", 0.1778, 0.301, 0.0331], ["O", 0.4125, 0.6809, 0.736], ["O", 0.0642, 0.0908, 0.0534], ["Ti", 0.4371, 0.2816, 0.8123], ["O", 0.7224, 0.0749, 0.0204], ["O", 0.0, 0.6489, 0.616], ["Ti", 0.9082, 0.0464, 0.0091], ["O", 0.5997, 0.5562, 0.9034], ["O", 0.9204, 0.975, 0.1598], ["O", 0.4818, 0.8897, 0.1506], ["O", 0.7849, 0.3707, 0.7983], ["O", 0.6345, 0.8338, 0.9044], ["O", 0.2474, 0.7267, 0.5216]]}, "structure_after_r2scan": {"lattice_angstrom": [[11.461, -0.17, -0.098], [-0.17, 11.175, 0.169], [-0.098, 0.169, 11.085]], "sites_fractional": [["O", 0.2226, 0.9253, 0.6807], ["O", 0.1314, 0.2285, 0.2572], ["O", 0.2297, 0.88, 0.0158], ["O", 0.4088, 0.2178, 0.3217], ["O", 0.3745, 0.896, 0.3718], ["In", 0.6359, 0.1131, 0.6164], ["O", 0.112, 0.3004, 0.7874], ["O", 0.3766, 0.6116, 0.3581], ["O", 0.5454, 0.5869, 0.1917], ["Ti", 0.7269, 0.1076, 0.1937], ["O", 0.8581, 0.194, 0.1236], ["In", 0.6862, 0.6247, 0.4134], ["O", 0.9633, 0.1129, 0.386], ["O", 0.8808, 0.9387, 0.9055], ["In", 0.4342, 0.2151, 0.1178], ["O", 0.8222, 0.1599, 0.5947], ["In", 0.1957, 0.6176, 0.3597], ["Ti", 0.5632, 0.2319, 0.3685], ["In", 0.1422, 0.712, 0.0483], ["Ti", 0.1363, 0.3871, 0.1704], ["In", 0.2542, 0.2573, 0.4029], ["O", 0.8672, 0.861, 0.6758], ["O", 0.5452, 0.5757, 0.5407], ["In", 0.1762, 0.4451, 0.9031], ["O", 0.149, 0.9782, 0.2939], ["O", 0.2456, 0.4343, 0.2893], ["O", 0.5872, 0.7692, 0.3871], ["O", 0.1698, 0.5284, 0.0669], ["O", 0.957, 0.3909, 0.6408], ["O", 0.0476, 0.8663, 0.5017], ["O", 0.0374, 0.1014, 0.6487], ["In", 0.3039, 0.9007, 0.1917], ["O", 0.3574, 0.4254, 0.8742], ["O", 0.0481, 0.5415, 0.4248], ["O", 0.7134, 0.2611, 0.286], ["O", 0.5744, 0.2748, 0.5345], ["Ti", 0.9271, 0.4946, 0.5146], ["Ti", 0.4299, 0.4925, 0.2688], ["Ti", 0.4922, 0.4199, 0.5531], ["O", 0.8218, 0.6617, 0.8525], ["Ti", 0.5185, 0.81, 0.7408], ["O", 0.7276, 0.9578, 0.2565], ["O", 0.2504, 0.0976, 0.5188], ["O", 0.7784, 0.5441, 0.5629], ["O", 0.5655, 0.1215, 0.2047], ["Ti", 0.2028, 0.3608, 0.6533], ["O", 0.3715, 0.1864, 0.9392], ["In", 0.6969, 0.5373, 0.7344], ["Ti", 0.956, 0.2099, 0.511], ["O", 0.5933, 0.079, 0.4385], ["O", 0.9712, 0.7069, 0.104], ["O", 0.4113, 0.6585, 0.9827], ["O", 0.5206, 0.4112, 0.7197], ["Ti", 0.2618, 0.8951, 0.8537], ["In", 0.2214, 0.9195, 0.4706], ["O", 0.541, 0.1593, 0.7736], ["Ti", 0.9437, 0.3483, 0.8013], ["Ti", 0.4378, 0.571, 0.8583], ["In", 0.8646, 0.583, 0.0219], ["O", 0.8425, 0.7497, 0.3974], ["O", 0.897, 0.1883, 0.8731], ["O", 0.295, 0.0855, 0.1283], ["Ti", 0.1946, 0.0916, 0.677], ["Ti", 0.7691, 0.8064, 0.8099], ["O", 0.6604, 0.7311, 0.7046], ["Ti", 0.2127, 0.1401, 0.999], ["O", 0.1989, 0.0528, 0.8529], ["O", 0.7901, 0.5158, 0.3125], ["O", 0.5296, 0.4126, 0.3706], ["Ti", 0.8384, 0.381, 0.2609], ["In", 0.4375, 0.7333, 0.4887], ["O", 0.489, 0.8804, 0.6031], ["O", 0.1941, 0.5123, 0.713], ["In", 0.154, 0.6894, 0.6715], ["O", 0.1766, 0.7423, 0.8465], ["O", 0.9839, 0.4157, 0.1915], ["O", 0.9004, 0.3436, 0.423], ["In", 0.5885, 0.4608, 0.0634], ["In", 0.751, 0.2722, 0.9644], ["Ti", 0.0468, 0.0814, 0.2454], ["In", 0.561, 0.7445, 0.0724], ["In", 0.5521, 0.9382, 0.3193], ["In", 0.5803, 0.0171, 0.8997], ["O", 0.3332, 0.3943, 0.5356], ["O", 0.1193, 0.2909, 0.5287], ["O", 0.5711, 0.294, 0.9767], ["O", 0.4229, 0.9149, 0.8447], ["In", 0.8828, 0.0423, 0.7359], ["O", 0.9845, 0.4631, 0.9069], ["O", 0.7372, 0.707, 0.104], ["Ti", 0.9243, 0.785, 0.5404], ["O", 0.2039, 0.7421, 0.2225], ["O", 0.7687, 0.4274, 0.0819], ["O", 0.308, 0.2354, 0.7113], ["O", 0.6943, 0.9894, 0.7472], ["In", 0.8493, 0.8043, 0.2133], ["O", 0.4239, 0.3966, 0.1316], ["O", 0.1855, 0.2991, 0.0353], ["O", 0.4174, 0.6807, 0.7299], ["O", 0.063, 0.0958, 0.054], ["Ti", 0.4397, 0.2764, 0.8161], ["O", 0.7111, 0.0788, 0.0175], ["O", 0.9826, 0.6494, 0.614], ["Ti", 0.9085, 0.0553, 0.0167], ["O", 0.5955, 0.5575, 0.8966], ["O", 0.9247, 0.9719, 0.1636], ["O", 0.4839, 0.8896, 0.1431], ["O", 0.782, 0.3846, 0.8083], ["O", 0.6258, 0.8318, 0.9037], ["O", 0.2487, 0.7278, 0.5168]]}, "run_times": ["r²SCAN and HSE06 on the channel's crystal in our DFT code (8 atoms): 8 s on 16 vCPUs (Intel Xeon).", "melt, quench and vibrations of the glass with PET-MAD, 6 runs (110 atoms): 2,303 to 4,123 s each on 4 vCPUs (AMD EPYC).", "r²SCAN relaxation of the glass in our DFT code, 6 runs (110 atoms): 194 to 642 s each on 16 vCPUs (AMD EPYC).", "levels of the glass in our DFT code, once with HSE06 and twice with dielectric-dependent PBE0, 6 runs (110 atoms): 297 to 494 s each on 16 vCPUs (AMD EPYC).", "melt and quench of the insulator on the channel with PET-MAD, 10 runs (279 atoms): 996 to 2,407 s each on 16 vCPUs (AMD EPYC, Intel Xeon).", "r²SCAN relaxation of the stack in our DFT code, 10 runs (375 atoms): 235 to 937 s each on 16 vCPUs (Intel Xeon)."]}